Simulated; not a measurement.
{"formula": "SrAcTcN4", "space_group": "P2_1/m", "property": "electric field gradients and quadrupole couplings", "method": {"name": "r²SCAN", "program": "dft", "known_error": "In our tests on 74 crystals, 83 quadrupole couplings of various elements lay typically 10% from the measured ones, and within 25% four times in five, though small ones can be far off."}, "notes": ["The gradients are for atoms at rest. Vzz is the tensor's principal value of largest size. A coupling is the size of eQVzz/h, for the isotope's tabulated quadrupole moment Q (Stone, IAEA, INDC(NDS)-0833, 2021). A site's number counts its element's sites in the structure's order.", "We haven't compared a gradient at Ac with measurement, so the known error doesn't cover it.", "The values leave out spin–orbit coupling.", "The remaining notes are on the crystal's structure and ground state.", "The gap in r²SCAN is typically 20 to 30% too narrow, by our tests."], "caution": "Some of these results are doubtful; see the notes after them.", "structure": {"cell": {"a": 6.101, "b": 5.793, "c": 7.428, "beta": 105.4}, "sites": [["Sr", "2e", 0.2298, 0.25, 0.4473], ["Ac", "2e", 0.2784, 0.25, 0.9611], ["Tc", "2e", 0.7309, 0.25, 0.7882], ["N", "2e", 0.8831, 0.25, 0.0321], ["N", "2e", 0.9399, 0.25, 0.6566], ["N", "4f", 0.4537, 0.5029, 0.254]], "relaxed_in": "r²SCAN", "starting_structure": "a calculated one from the Alexandria database"}, "values": {"sites": {"Sr": {"Vzz_1e21_V_per_m2": -8.47, "asymmetry": 0.67, "isotope": "87Sr", "quadrupole_coupling_size_MHz": 62.5, "highest_NQR_line_MHz": 10.0}, "Ac": {"Vzz_1e21_V_per_m2": -29.8, "asymmetry": 0.71}, "Tc": {"Vzz_1e21_V_per_m2": -5.8, "asymmetry": 0.3, "isotope": "99Tc", "quadrupole_coupling_size_MHz": 18.1, "highest_NQR_line_MHz": 2.99}, "N1": {"Vzz_1e21_V_per_m2": 0.62, "asymmetry": 0.43, "Vzz_axis": "along b", "isotope": "14N", "quadrupole_coupling_size_MHz": 0.306, "highest_NQR_line_MHz": 0.262}, "N2": {"Vzz_1e21_V_per_m2": -0.79, "asymmetry": 0.61, "Vzz_axis": "towards a neighbouring Tc", "isotope": "14N", "quadrupole_coupling_size_MHz": 0.389, "highest_NQR_line_MHz": 0.352}, "N3": {"Vzz_1e21_V_per_m2": -0.81, "asymmetry": 0.85, "Vzz_axis": "at 28° to its shortest bond (to Tc)", "isotope": "14N", "quadrupole_coupling_size_MHz": 0.399, "highest_NQR_line_MHz": 0.383}}}, "ground_state": {"method": "r²SCAN", "program": "dft", "energy_above_hull_meV_per_atom": 0, "magnetic_order": "none"}, "notes_on_the_results": {"notes": ["By Löwdin's projections, N1's p orbital along the axis of Vzz holds 1.33 electrons, and the two across it 1.32 each on average; N2's p orbital along the axis of Vzz holds 1.31 electrons, and the two across it 1.37 each on average; N3's p orbital along the axis of Vzz holds 1.31 electrons, and the two across it 1.35 each on average. These counts move charge from anions to cations, so they compare only between sites with like neighbours, and to about 0.03 electron. In our tests an imbalance of under 0.2 electron followed the gradient poorly.", "Where the asymmetry is near 1, Vzz's sign and axis say little."]}, "run_times": {"this_property": ["r²SCAN single point with electric field gradients (14 atoms, 160 k-points): 21 s on 4 vCPUs (AMD EPYC).", "r²SCAN single point (14 atoms, 160 k-points): 49 s on 4 vCPUs (Intel Xeon).", "Together these used 4.7 vCPU-minutes."]}}